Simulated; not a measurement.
{"material": "amorphous Sn₄₃Ga₃₆Si₂₁ oxide", "family": "amorphous oxide semiconductors", "design": {"base": "Sn", "second": "Ga", "second_percent": 36, "third": "Si", "third_percent": 21, "fourth": null, "fourth_percent": 0}, "nominal_atomic_percent": {"Ga": 12.77, "O": 64.54, "Si": 7.45, "Sn": 15.25}, "method": "One cell of this glass, which learned potentials quenched from the melt and DFT then relaxed. One cell's values scatter about the glass's. Springs kept the hot anions from pairing. So fast a quench leaves more disorder than a real glass has, and the composition may really crystallise or unmix. VASP then calculated the cells in r²SCAN+rVV10 at one k-point, without spin. A cell counts as relaxed if no force is over 0.15 eV/Å. A learned potential proposes how the ions follow a strain or a field, and directions in which it slides are pinned. That can leave one cell's modulus a fifth too high. The moduli are Voigt's averages, an upper bound. Neighbours are counted within 1.32 times the cation's usual distance to its three nearest anions, and their means are over the cations. The mean bond length averages each kind of bond's median. The formation energy is from the elements' crystals and molecules, whose runs had their own cutoff and k-meshes, with no correction. The electrons' responses are plain r²SCAN's. The spectrum is of independent electrons on a finer mesh, with the empty bands raised by HSE06's shift. Tauc's line is fitted where α is 30,000 to 200,000 per cm, and no gap is given where it ends well below the cells' lowest transitions. The index is at 633 nm, from ε∞ in a finite field, with that spectrum's dispersion.", "check_against_measurements": {"summary": "Against measurements on dense films and bulk glasses of oxides and oxynitrides, this method's mean error, and its root-mean-square error in a change, were: density 1% low and 5% (45 cases); Young's modulus 18% low and 21% (29 cases); index 1% high and 3% (34 cases); dielectric constant κ 3% low and 37% (76 cases); Tauc gap 13% low and 23% (31 cases, and 1 with no value). Over amorphous materials of all sorts, they were 1% high and 2% for 50 bond lengths, and 1% high and 13% for 53 coordination numbers. No formation energy or thermal conductivity was compared.", "properties": {"density": {"bar": "met", "least_change_taken_as_resolved": "12%"}, "Young's modulus": {"bar": "missed, with an error in a change of 21% (23% among films), against a bar of 11% and 64% for predicting no change", "least_change_taken_as_resolved": "26%"}, "refractive index": {"bar": "missed, with an error in a change of 4.1% among films, against a bar of 3.5% and 19% for predicting no change", "least_change_taken_as_resolved": "7%"}, "dielectric constant κ": {"bar": "missed, with an error in a change of 37% (45% among films), against a bar of 15% and 90% for predicting no change", "least_change_taken_as_resolved": "57%"}, "mean bond length": {"bar": "missed, with an error in a change of 2.7% among films, against a bar of 2% and 22% for predicting no change", "least_change_taken_as_resolved": "4%"}, "mean coordination number": {"bar": "missed, with an error in a change of 13% (15% among films), against a bar of 10% and 69% for predicting no change", "least_change_taken_as_resolved": "17%"}}}, "atoms_in_the_cell": {"Ga": 14, "O": 65, "Si": 7, "Sn": 15}, "density_g_per_cm3": 4.834, "youngs_modulus_gpa": 88.736, "mean_coordination": 4.861, "mean_bond_length_angstrom": 1.925, "formation_energy_ev_per_atom": -2.014, "static_dielectric_constant": 9.501, "refractive_index": 1.824, "bulk_modulus_gpa": 71.945, "shear_modulus_gpa": 34.276, "electronic_dielectric_constant": 3.222, "hse06_gap_between_levels_at_gamma_ev": 3.334, "failures": [], "structure_from_the_learned_potential": {"cubic_cell_side_angstrom": 11.153, "positions_angstrom": {"Ga": [[8.638, 3.022, 8.919], [0.262, 5.967, 2.507], [8.342, 0.008, 8.427], [7.256, 2.615, 3.366], [8.07, 5.89, 2.294], [7.057, 4.826, 5.241], [0.572, 10.218, 5.176], [7.04, 9.064, 1.681], [1.439, 2.072, 5.768], [3.111, 5.702, 0.608], [8.984, 5.737, 7.646], [0.019, 9.148, 2.732], [6.8, 7.8, 6.239], [1.437, 1.091, 2.533]], "O": [[2.47, 9.345, 4.984], [2.288, 2.048, 9.348], [0.119, 0.705, 5.789], [0.834, 5.492, 4.557], [8.502, 5.717, 0.461], [3.601, 0.223, 3.879], [9.334, 0.144, 9.992], [5.47, 4.105, 6.01], [3.585, 6.862, 10.311], [1.933, 4.463, 8.42], [4.855, 8.936, 3.988], [8.627, 4.855, 6.135], [6.078, 7.391, 9.998], [8.653, 0.297, 4.946], [6.244, 6.527, 5.035], [8.145, 8.653, 0.231], [3.021, 4.165, 10.827], [6.899, 10.085, 9.184], [6.681, 0.6, 7.426], [0.473, 3.276, 10.487], [7.322, 4.574, 3.369], [2.299, 6.357, 6.727], [4.8, 5.931, 8.197], [4.633, 10.515, 6.11], [0.582, 8.708, 6.333], [8.543, 2.375, 2.142], [9.693, 6.925, 2.479], [9.117, 9.494, 7.932], [4.317, 2.79, 7.834], [9.131, 1.654, 7.721], [3.468, 6.248, 4.31], [10.209, 2.81, 4.137], [10.15, 9.378, 4.286], [0.876, 10.684, 3.269], [10.7, 6.447, 7.315], [8.113, 9.929, 2.816], [10.394, 4.283, 1.984], [9.581, 4.632, 8.999], [6.997, 3.48, 8.455], [6.125, 1.376, 2.795], [7.507, 2.652, 5.283], [1.026, 7.668, 3.175], [10.956, 9.087, 0.88], [7.788, 7.1, 7.674], [2.365, 9.223, 0.594], [0.026, 3.144, 6.559], [5.438, 9.642, 1.115], [2.812, 1.462, 1.441], [4.158, 6.922, 1.611], [6.809, 7.268, 2.387], [1.759, 2.396, 3.91], [4.164, 0.396, 8.886], [1.939, 5.179, 2.063], [0.918, 0.098, 11.009], [5.488, 8.245, 7.46], [0.821, 8.988, 9.513], [10.976, 1.733, 1.723], [7.692, 9.03, 5.328], [4.153, 8.911, 9.261], [2.519, 3.864, 5.844], [2.531, 1.128, 6.853], [0.125, 6.168, 0.37], [9.138, 2.774, 10.71], [9.606, 7.463, 9.562], [4.289, 3.618, 3.203]], "Si": [[1.041, 9.65, 10.961], [4.786, 7.351, 8.967], [8.567, 9.957, 4.364], [1.963, 3.547, 9.81], [3.285, 1.52, 8.202], [3.961, 10.065, 4.74], [10.006, 2.793, 2.568]], "Sn": [[7.739, 8.306, 9.356], [9.739, 7.488, 0.442], [5.08, 7.079, 3.421], [6.222, 2.469, 6.985], [2.573, 4.361, 3.809], [3.797, 4.71, 7.15], [10.096, 4.564, 11.03], [4.253, 1.682, 2.713], [10.572, 1.334, 10.868], [10.777, 8.394, 8.062], [9.533, 1.884, 5.743], [5.252, 10.232, 7.962], [4.16, 8.544, 0.183], [0.77, 4.97, 6.688], [1.866, 7.401, 5.04]]}}, "structure_relaxed_by_dft": {"cubic_cell_side_angstrom": 11.111, "positions_angstrom": {"Ga": [[8.622, 3.01, 8.885], [0.264, 5.936, 2.549], [8.321, 11.103, 8.403], [7.236, 2.581, 3.358], [8.044, 5.872, 2.273], [7.035, 4.797, 5.204], [0.598, 10.172, 5.17], [7.01, 9.059, 1.676], [1.451, 2.059, 5.74], [3.064, 5.678, 0.581], [8.939, 5.705, 7.601], [11.055, 9.09, 2.762], [6.742, 7.767, 6.225], [1.455, 1.057, 2.51]], "O": [[2.502, 9.309, 4.962], [2.214, 2.017, 9.266], [0.124, 0.696, 5.785], [0.821, 5.464, 4.538], [8.476, 5.717, 0.437], [3.58, 0.244, 3.853], [9.265, 0.139, 10.006], [5.412, 4.103, 5.964], [3.508, 6.844, 10.249], [1.902, 4.453, 8.392], [4.852, 8.913, 3.907], [8.649, 4.909, 6.021], [6.007, 7.367, 9.998], [8.609, 0.334, 4.898], [6.212, 6.5, 5.001], [8.123, 8.63, 0.228], [3.007, 4.115, 10.785], [6.872, 10.01, 9.116], [6.644, 0.632, 7.446], [0.46, 3.246, 10.467], [7.274, 4.547, 3.32], [2.309, 6.327, 6.707], [4.78, 5.883, 8.203], [4.696, 10.479, 6.048], [0.643, 8.671, 6.342], [8.523, 2.329, 2.134], [9.669, 6.932, 2.478], [9.125, 9.471, 7.873], [4.289, 2.801, 7.844], [9.12, 1.631, 7.713], [3.46, 6.206, 4.29], [10.164, 2.841, 4.145], [10.096, 9.314, 4.36], [0.846, 10.629, 3.266], [10.661, 6.437, 7.285], [8.15, 9.862, 2.802], [10.332, 4.287, 1.984], [9.6, 4.61, 8.944], [7.033, 3.574, 8.319], [6.135, 1.293, 2.794], [7.471, 2.663, 5.278], [1.031, 7.647, 3.182], [10.907, 9.072, 0.895], [7.717, 7.054, 7.666], [2.36, 9.194, 0.641], [0.024, 3.12, 6.561], [5.416, 9.66, 1.086], [2.83, 1.417, 1.384], [4.131, 6.895, 1.593], [6.782, 7.251, 2.358], [1.736, 2.391, 3.87], [4.159, 0.406, 8.872], [1.929, 5.134, 2.054], [0.914, 0.117, 10.998], [5.393, 8.188, 7.427], [0.832, 8.951, 9.508], [10.95, 1.739, 1.732], [7.596, 9.052, 5.342], [4.11, 8.904, 9.243], [2.505, 3.833, 5.813], [2.58, 1.098, 6.783], [0.154, 6.153, 0.355], [9.068, 2.783, 10.692], [9.577, 7.428, 9.519], [4.304, 3.573, 3.161]], "Si": [[1.042, 9.626, 10.955], [4.72, 7.32, 8.943], [8.525, 9.927, 4.377], [1.939, 3.516, 9.766], [3.268, 1.508, 8.166], [3.977, 10.036, 4.693], [9.974, 2.791, 2.575]], "Sn": [[7.688, 8.236, 9.35], [9.727, 7.475, 0.434], [5.061, 7.043, 3.391], [6.17, 2.479, 6.959], [2.586, 4.316, 3.782], [3.765, 4.705, 7.123], [10.07, 4.561, 10.981], [4.278, 1.643, 2.638], [10.509, 1.336, 10.859], [10.761, 8.365, 8.046], [9.515, 1.881, 5.739], [5.216, 10.19, 7.929], [4.14, 8.516, 0.191], [0.746, 4.952, 6.659], [1.879, 7.375, 5.029]]}}, "run_times": ["melt and quench on the learned potential PET-MAD-S 1.6 (with VASP's single points, to correct its pressure), 6 runs (96 to 101 atoms): 2,018 to 4,549 s each on 16 vCPUs (AMD EPYC, Intel Xeon).", "r²SCAN+rVV10 relaxation in VASP, 6 runs (96 to 101 atoms): 611 to 2,996 s each on 16 vCPUs (AMD EPYC, Intel Xeon).", "r²SCAN response to a field in VASP, 4 runs (96 to 101 atoms): 1,898 to 2,483 s each on 16 vCPUs (AMD EPYC).", "r²SCAN+rVV10 force constants in VASP, 4 runs (96 to 101 atoms): 1,352 to 1,745 s each on 16 vCPUs (AMD EPYC, Intel Xeon).", "r²SCAN+rVV10 elastic constants in VASP, 6 runs (96 to 101 atoms): 1,845 to 2,884 s each on 16 vCPUs (AMD EPYC, Intel Xeon).", "HSE06 levels in VASP, 4 runs (96 to 101 atoms): 262 to 314 s each on 16 vCPUs (AMD EPYC, Intel Xeon).", "r²SCAN optical spectrum in VASP, 4 runs (96 to 101 atoms): 1,517 to 2,414 s each on 16 vCPUs (AMD EPYC, Intel Xeon)."]}